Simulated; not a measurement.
{"formula": "Cu2ZnGeSe4", "space_group": "I-42m", "property": "relaxed structure and ground state", "method": {"name": "optB86b-vdW", "program": "VASP 6.6.1", "in_general": "The crystal is relaxed with density functional theory in VASP, a plane-wave PAW code, using optB86b-vdW, a nonlocal van der Waals functional, with spin. DFT starts from a learned potential's guess (PET-MAD or PET-OMat) where that lies near the starting structure, and from the starting structure too where the guess goes far. A few collinear magnetic orders are tried wherever a moment survives, and the relaxation keeps the starting symmetry unless such an order lowers it. All this is at 0 K, for perfectly ordered crystals, without zero-point energy, spin–orbit coupling or a Hubbard U. VASP gives the energies, forces and stresses, and our own optimiser moves the atoms and the cell, with the stress corrected for the finite cutoff."}, "values": {"volume_Å3_per_atom": 22.11, "density_g_per_cm3": 5.45, "formation_energy_eV_per_atom": -0.329, "band_gap_eV": 0.0, "magnetic_order": "none"}, "structure": {"cell": {"a": 5.611, "c": 11.238}, "sites": [["Cu", "4d", 0, 0.5, 0.25], ["Zn", "2a", 0, 0, 0], ["Ge", "2b", 0, 0, 0.5], ["Se", "8i", 0.2464, 0.2464, 0.3698]], "relaxed_in": "optB86b-vdW", "starting_structure": "a calculated one from the Materials Project", "before_relaxation": {"space_group": "I-42m", "cell": {"a": 5.653, "c": 11.291}, "sites": [["Cu", "4d", 0, 0.5, 0.25], ["Zn", "2a", 0, 0, 0], ["Ge", "2b", 0, 0, 0.5], ["Se", "8i", 0.2456, 0.2456, 0.3699]]}}, "notes_on_the_results": {"notes": ["Relaxed Cu₂ZnGeSe₄: space group I-42m, 8 atoms in the primitive cell, 22.11 Å³ per atom, 5.45 g/cm³", "Neighbours: Cu has 4 Se at 2.40 Å [CuSe₄ tetrahedron]. Zn has 4 Se at 2.49 Å [ZnSe₄ tetrahedron]. Ge has 4 Se at 2.44 Å [GeSe₄ tetrahedron]. Se has 2 Cu at 2.40 Å, 1 Ge at 2.44 Å and 1 Zn at 2.49 Å. The shortest Cu–Cu distance is 3.97 Å, Zn–Ge 3.97 Å, Cu–Zn 3.97 Å and Cu–Ge 3.97 Å.", "Formation energy: −0.329 eV per atom, from fcc Cu (space group Fm-3m), hcp Zn (space group P6_3/mmc), Ge (space group Fd-3m) and trigonal Se (space group P3_121).", "Magnetism: no moments. No lower state came from starting with parallel spins.", "Band gap (optB86b-vdW): none, or under 0.05 eV, as the valence and conduction bands touch or nearly do. The density of states at the Fermi level, averaged over about 0.1 eV, is 0.02 per eV per atom."]}, "run_times": {"this_calculation": ["VASP, optB86b-vdW single point, 4 runs (8 atoms): from 54 s (245 k-points) to 70 s (32 k-points, spin-polarised, light settings) on 16 vCPUs (AMD EPYC), summing to 4.2 min.", "The learned potential PET-OMat, finite-difference Hessian to precondition DFT's relaxation (8 atoms): 8 s on 4 vCPUs (Intel Xeon).", "VASP, optB86b-vdW relaxation (8 atoms, 147 k-points, 3 steps): 2.0 min on 16 vCPUs (AMD EPYC).", "VASP, optB86b-vdW single point with band energies (8 atoms, 245 k-points, bands at 283 k-points): 3.6 min on 16 vCPUs (AMD EPYC).", "Together these used 2.6 vCPU-hours."]}}